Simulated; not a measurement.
{"formula": "LaAuOSe", "space_group": "Cmme", "property": "spin–orbit splittings at the band edges", "method": {"name": "r²SCAN with spin–orbit coupling", "program": "dft", "known_error": "In our tests on 11 semiconductors with no atom heavier than tellurium, r²SCAN's split-off energies were typically 5% under the measured ones (in Carrier and Wei, arXiv:cond-mat/0403409), while its gaps are usually too narrow, and its spin splittings have had only one test against measurement (Sakano et al., arXiv:1205.3005)."}, "notes": ["The bands, and so the gap, were made self-consistent with spin–orbit coupling, with no atom moved.", "The crystal has an inversion, which with time reversal keeps every level twofold, so no band's spins are split.", "Coordinates of k are in the reciprocal axes of the conventional cell.", "The remaining notes are on the crystal's structure and ground state.", "In our tests on compounds of Rh, Ir, Pd, Pt or Au with oxygen or a halogen, the gap in r²SCAN was typically 30 to 50% narrower than HSE06's, which may itself be too wide."], "structure": {"cell": {"a": 5.89, "b": 5.915, "c": 9.538}, "sites": [["La", "4g", 0, 0.25, 0.3747], ["Au", "4e", 0.25, 0.25, 0], ["O", "4b", 0.25, 0, 0.5], ["Se", "4g", 0, 0.25, 0.7895]], "relaxed_in": "r²SCAN", "starting_structure": "a calculated one from the Open Quantum Materials Database"}, "values": {"r²SCAN_gap_without_the_coupling_eV": 1.14, "r²SCAN_gap_with_the_coupling_eV": 1.05, "valence_top_at": "zone-boundary point k = (0, 0, 0.5)", "conduction_bottom_at": "near k = (0.83, 0, 0)", "valence_spin_splitting_meV": 0, "valence_spin_splitting_coefficient_α_eV_Å": 0, "conduction_spin_splitting_meV": 0, "conduction_spin_splitting_coefficient_α_eV_Å": 0}, "ground_state": {"method": "r²SCAN", "program": "dft", "energy_above_hull_meV_per_atom": 0, "magnetic_order": "none"}, "notes_on_the_results": {"notes": ["Without the coupling, neither edge is a threefold level that lies clear of the other bands, so no split-off energy is given."]}, "run_times": {"this_property": ["r²SCAN+SOC single point with band energies (8 atoms, 64 k-points, with a search for the band edges over many further k-points): 10 s on 16 vCPUs (AMD EPYC)."]}}